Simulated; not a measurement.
{"formula": "Rb2K2OI2", "space_group": "I4/mmm", "property": "point defect", "of": {"defect": "Ba on Rb's site"}, "method": {"name": "DD-RSH-CAM supercell at one k-point, with the atoms held where r²SCAN+rVV10 left them after a search in PBEsol, and corrected for its size", "program": "VASP 6.6.1, with our DFT code for the band gap and the permittivities, and pydefect 0.10.1 for the correction", "known_error": "Seventeen donors' levels were 0.19 eV from measured ones on average, but the six deeper than 0.1 eV were 0.4 off and the worst 1.7."}, "notes": ["Charges from +1 to −1 were calculated, in a supercell of 56 atoms whose images lie 10.6 Å apart. There, at one mean-value k-point, away from Γ, VASP relaxed nine defect structures with PBEsol, and then, with r²SCAN+rVV10, the best at each charge that the defect held. A relaxation stops, often at its first step in the second functional, once it is predicted to gain under 4 meV more in the first or 8 meV in the second, and that gain is counted. One that runs out of steps may have up to 50 meV left. The size correction (after Kumagai and Oba) uses a static permittivity of 5.6 to 6.0 by axis.", "Only the nearest neighbours are listed, so longer bonds may be left out.", "In our tests on nine oxides of Zn, Cd or main-group metals, DD-RSH-CAM's gap was always wider than the measured one, by 0.7 eV on average. So this gap may be too wide, and levels may lie nearer one edge or both than is given.", "The remaining notes are on the crystal's structure and ground state.", "The gap in r²SCAN+rVV10 is typically 20 to 30% too narrow, by our tests."], "caution": "Some of these results are doubtful; see the notes after them.", "structure": {"cell": {"a": 5.289, "c": 17.948}, "sites": [["Rb", "4e", 0, 0, 0.1495], ["K", "4c", 0, 0.5, 0], ["O", "2a", 0, 0, 0], ["I", "4e", 0, 0, 0.3583]], "relaxed_in": "r²SCAN+rVV10", "starting_structure": "a calculated one, made by putting other elements into a structure from the Materials Project or the Crystallography Open Database and relaxing it with the learned potential PET-OMat"}, "values": {"host_band_gap_eV": 4.42, "stable_charges": [1, 0], "further_charges_may_be_stable": true, "transition_levels": [{"charges": "+1/0", "above_valence_band_eV": 3.95, "below_conduction_band_eV": 0.47}]}, "ground_state": {"method": "r²SCAN+rVV10", "program": "our DFT code", "energy_above_hull_meV_per_atom": 0, "magnetic_order": "none"}, "notes_on_the_results": {"notes": ["VASP then ran DD-RSH-CAM on two of the defect's structures and on the perfect cell, with the atoms held. Those are the states that were stable in r²SCAN or might become so, and the hybrid hasn't tested any other charge. The valence-band top is the perfect cell's highest level, moved by r²SCAN's step from its k-point to the true top, and the gap of 4.4 eV is DD-RSH-CAM's by our DFT code. These values leave out spin–orbit coupling, which hardly changes the ground state's gap. DD-RSH-CAM's share of exact exchange falls from 100% at short range to 35% at long range, which is the inverse of the crystal's electronic permittivity, and is half way between at 0.4 Å.", "As the Fermi level rises through the gap, the defect's charge goes from +1 to 0. (+1/0) lies 3.95 eV above the valence-band top and 0.47 eV below the conduction-band bottom. No negative state was found to be stable in the gap (but no starting structure put a second electron into the first one's distortion).", "Counting from the valence-band top, the study from r²SCAN+rVV10's energies, in HSE06's gap of 2.4 eV, has (+1/0) at 2.03 eV. That puts (+1/0) 0.41 eV below HSE06's conduction-band bottom. That study's energy at a charge of 0 isn't plain r²SCAN's, whose self-interaction tends to spread a carrier. The trapped electron's energy is taken from its orbital, as calculated in the same structure without that carrier.", "At a charge of +1, it has 1 O at 2.32 Å and 5 I at 3.63 to 3.72 Å, where Rb had 1 O at 2.68 Å and 5 I at 3.74 Å. At a charge of 0, with one unpaired electron and 32% of the atoms' spin on one Ba, it has 1 O at 2.39 Å and 5 I at 3.72 to 3.75 Å, where Rb had 1 O at 2.68 Å and 5 I at 3.74 Å.", "With self-interaction taken out, the study in r²SCAN traps an electron 0.41 eV from the conduction-band bottom, at a charge of 0. Methods can differ by half an eV or more on such a carrier, even on one structure.", "At a charge of −1 the extra electrons spread widely from each of the search's usual starting structures that settled in PBEsol, whose conduction band lies too low. So three distorted starting structures were relaxed again at a k-point where that band lies 0.77 eV higher. None gave a settled structure with those electrons localised in the gap. A DX centre isn't ruled out."]}, "run_times": {"this_property": ["Our DFT code, r²SCAN DFPT permittivity and Born charges with their ground state (7 atoms, 75 k-points, further k-points of its own for the field's response): 47 s on 4 vCPUs (Intel Xeon).", "Our DFT code, RPA@r²SCAN dielectric matrix at one q-point with its ground state (7 atoms, 9 k-points, 1,047 empty bands, 150 eV screening cutoff): 27 s on 16 vCPUs (Intel Xeon).", "Our DFT code, DD-RSH-CAM single point (7 atoms, 75 k-points): 40 s on 16 vCPUs (Intel Xeon).", "Our DFT code, r²SCAN single point, 2 runs (7 atoms): 6 s (147 k-points) and 7 s (36 k-points) on 4 vCPUs.", "Our DFT code, r²SCAN single point with band energies, 3 runs (7 atoms): from 5 s (36 k-points, bands at 4 k-points) to 11 s (72 k-points, bands at 4 k-points) on 4 vCPUs, summing to 27 s.", "Our DFT code, HSE06 single point (7 atoms, 75 k-points): 34 s on 16 vCPUs (Intel Xeon).", "Our DFT code, r²SCAN DFPT Γ-point phonons, permittivity and Born charges with their ground state (7 atoms, 75 k-points, further k-points of its own for the field's response): 29 s on 16 vCPUs (Intel Xeon).", "pydefect, finite-size charge corrections, 12 runs: 2 to 4 s each on 4 vCPUs (AMD EPYC), summing to 34 s.", "Its runs, timed or not, include those on the perfect crystal, and the semilocal search for the defect's structures."]}}